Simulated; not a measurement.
{"material": "amorphous HfSiO₄", "defect": "interstitial H", "method": "These results are calculated by density functional theory, in the hybrid HSE06 unless a key names another functional. The film is modelled by 6 periodic cells, with no surface, which were chosen from 8 for a low energy, a wide gap and few dangling bonds. First the learned potential PET-MAD-S 1.6 quenched them from the melt at about 70 K/ps, with springs to keep hot anions from pairing. r²SCAN then aged each by keeping whichever of over 100 local disturbances lowered it, and r²SCAN+rVV10 relaxed it to zero stress. Plain r²SCAN then relaxed its atoms once more. Each site is a random hollow of a cell. The film only relaxes about the defect, and isn't melted or annealed with it, so an impurity that was there during growth may be bonded otherwise. The search can move the defect by a bond or more, and to another place at each charge. Our plane-wave PAW DFT code relaxed each charge at fixed volume and spin, first in r²SCAN (500 eV) from distorted starts and from the neighbouring charges' structures, and then in HSE06 (450 eV) from the best of those, at Γ. Spin–orbit coupling and zero-point motion are left out. Charged cells have Kumagai and Oba's correction, and vertical levels that of Gake et al., both in our own code, with the film's dielectric constants from perturbation theory in r²SCAN, at Γ in one to three of its cells.", "known_error": "In our tests, mostly on vacancies, H and main-group guests in oxides and nitrides, a site's thermodynamic level in HSE06 moved by 0.05 eV in VASP at the same structures (root mean square), by 0.2 in a cell four times as large, and by 0.2 with 60% more starts, which moved a mean of six sites by 0.1. Most hardly moved, and a few by 1 eV or more. Those starts moved HSE06's vertical levels by 0.4 eV, and formation energies in both HSE06 and r²SCAN by 0.2, apart from two sites in Si₃N₄. Where we compared them, HSE06's gaps of such cells lay from about 1.5 eV under measured ones (SiO₂ and AlN) to about 1 over (Nb₂O₅), so whether a level near an edge is in a real film's gap isn't settled.", "check_against_measurements": "In HSE06, eleven vertical levels in amorphous oxides were 0.9 eV from measured absorption, photoemission and detrapping energies (root mean square), which misses our bar of 0.6, though an absorption also has the attraction that these leave out. The error in a change was 1.2 eV, against 2.1 for predicting none. HSE06's thermodynamic levels in two silicate glasses failed against redox potentials in melts: under 80% of pairs were in order, and changes were worse than predicting none. A melt compensates each charge and these cells don't, and the errors follow the defect's charge, by about 1 eV for each unit.", "definitions": "A level is the Fermi level at which two relaxed charges are equal in energy, whatever barrier lies between them. A vertical level keeps the atoms of its first charge, and has no attraction between electron and hole. Each method's edges are its own highest filled and lowest empty levels of the same cell with nothing added. They can be tail states, and they and the film's own traps can lie on the miscoordinated atoms that a fast quench leaves. U is the level at which a charge gains an electron less that at which it loses one. It is given only at sites where every carrier is on or beside the defect, so its mean needn't be the difference of the mean levels. A carrier counts as spread if under about half of it lies in a sphere of 15 atoms' volume. So small a cell can't hold a shallow, hydrogen-like state. A state with no unpaired electron is spin-restricted. Each method has its own state of each charge, which is the lowest that it found, except that one with a spread carrier has to be 0.7 eV lower to count, and one with a carrier trapped elsewhere 0.5 eV. Charges that weren't tried can be lower, as the film itself can trap further carriers. A bond is any contact within 0.45 Å of the covalent radii's sum that no third atom bridges at over 80°. Formation energies have the Fermi level at the method's own valence edge, and exchange atoms with H₂ molecules. They leave out what the glass itself gained, where undoing the defect shows a gain. An atom's spin or share is that in its Voronoi cell.", "charges_tried": ["+1", "0", "−1"], "site": "12 of 12", "place_angstrom": [1.16, 7.73, 4.67], "the_host_cells_atoms_by_number_of_bonds_in_r2scan": {"Hf": {"5": 3, "6": 12, "7": 3}, "O": {"2": 36, "3": 36}, "Si": {"4": 18}}, "structure_before_relaxing_made_from_the_r2scan_host": {"lattice_angstrom": [[11.503, -0.005, 0.246], [-0.005, 11.708, -0.087], [0.246, -0.087, 11.244]], "positions_angstrom": {"Hf1": [4.73, 9.12, 5.4], "Hf2": [11.22, 11.03, 1.56], "Hf3": [3.26, 10.63, 8.06], "Hf4": [6.1, 2.56, 10.02], "Hf5": [11.15, 4.14, 5.41], "Hf6": [0.31, 0.24, 9.45], "Hf7": [7.0, 9.18, 3.42], "Hf8": [7.96, 3.81, 1.02], "Hf9": [5.01, 0.48, 4.88], "Hf10": [8.44, 10.36, 5.98], "Hf11": [10.75, 2.57, 1.66], "Hf12": [3.76, 6.9, 3.51], "Hf13": [0.2, 5.58, 2.58], "Hf14": [6.19, 4.19, 4.73], "Hf15": [1.15, 3.53, 7.86], "Hf16": [9.31, 4.44, 9.1], "Hf17": [8.78, 1.14, 3.91], "Hf18": [2.84, 3.65, 4.81], "O19": [5.08, 11.12, 8.54], "O20": [7.39, 2.62, 5.31], "O21": [8.07, 10.08, 10.47], "O22": [9.92, 3.2, 11.4], "O23": [4.56, 1.51, 2.3], "O24": [4.51, 2.45, 4.93], "O25": [8.38, 10.76, 4.04], "O26": [1.13, 10.72, 4.95], "O27": [1.14, 11.14, 7.56], "O28": [5.47, 7.88, 3.83], "O29": [8.85, 7.53, 6.06], "O30": [4.18, 7.17, 1.52], "O31": [2.45, 2.82, 10.64], "O32": [10.13, 10.99, 9.15], "O33": [10.37, 10.15, 6.42], "O34": [10.85, 6.95, 7.58], "O35": [1.98, 6.53, 2.33], "O36": [0.61, 4.25, 0.92], "O37": [5.68, 4.45, 6.58], "O38": [0.27, 2.0, 8.65], "O39": [9.81, 2.66, 5.28], "O40": [4.0, 8.75, 7.37], "O41": [4.64, 1.43, 10.72], "O42": [2.02, 6.72, 7.61], "O43": [6.63, 2.12, 0.71], "O44": [2.31, 2.56, 3.18], "O45": [0.53, 8.11, 9.31], "O46": [8.84, 2.58, 2.45], "O47": [6.76, 9.24, 5.72], "O48": [8.51, 5.93, 8.13], "O49": [2.34, 0.88, 1.07], "O50": [6.34, 3.58, 2.67], "O51": [1.36, 5.11, 4.4], "O52": [9.48, 10.23, 1.32], "O53": [10.56, 0.79, 2.93], "O54": [6.78, 1.02, 3.3], "O55": [6.97, 9.44, 1.51], "O56": [10.72, 6.71, 1.57], "O57": [3.85, 10.98, 6.02], "O58": [3.78, 7.14, 5.62], "O59": [7.65, 5.52, 4.67], "O60": [10.01, 5.72, 10.44], "O61": [7.64, 3.94, 10.27], "O62": [2.98, 5.41, 11.24], "O63": [4.44, 6.16, 8.07], "O64": [8.8, 0.68, 6.1], "O65": [1.87, 8.01, 0.22], "O66": [6.29, 0.24, 6.39], "O67": [1.07, 8.8, 6.71], "O68": [2.98, 0.01, 3.55], "O69": [2.47, 0.39, 9.62], "O70": [3.12, 4.03, 7.05], "O71": [11.27, 0.98, 0.4], "O72": [0.74, 10.19, 10.8], "O73": [3.01, 9.03, 3.99], "O74": [6.84, 1.36, 8.74], "O75": [4.89, 3.74, 9.03], "O76": [7.73, 10.74, 7.99], "O77": [4.26, 5.01, 4.05], "O78": [1.16, 2.95, 5.82], "O79": [8.34, 5.67, 1.42], "O80": [8.46, 7.83, 3.58], "O81": [10.28, 5.95, 4.47], "O82": [1.17, 4.69, 9.47], "O83": [10.96, 4.36, 7.49], "O84": [5.42, 10.47, 3.91], "O85": [8.8, 7.98, 0.19], "O86": [8.98, 8.61, 8.41], "O87": [11.08, 3.72, 3.33], "O88": [8.7, 2.96, 7.78], "O89": [1.09, 10.15, 2.43], "O90": [2.82, 9.36, 9.46], "Si91": [2.98, 1.28, 2.51], "Si92": [8.6, 2.3, 6.36], "Si93": [3.53, 7.18, 7.22], "Si94": [1.56, 8.88, 10.3], "Si95": [0.46, 10.25, 6.33], "Si96": [6.07, 2.03, 2.23], "Si97": [6.41, 0.03, 7.99], "Si98": [2.75, 6.85, 0.89], "Si99": [9.26, 7.24, 7.6], "Si100": [3.07, 1.34, 10.81], "Si101": [0.71, 7.64, 7.78], "Si102": [1.84, 4.31, 10.87], "Si103": [9.43, 6.55, 0.59], "Si104": [4.55, 4.57, 7.71], "Si105": [8.79, 6.67, 4.64], "Si106": [8.82, 10.08, 9.07], "Si107": [8.27, 9.43, 0.6], "Si108": [2.06, 10.32, 3.7], "H109": [1.16, 7.73, 4.67]}}, "gap_in_hse06_ev": 5.85, "gap_in_r2scan_ev": 4.68, "levels": [{"charges": "+1/0", "above_valence_edge_in_hse06_ev": 5.48, "below_conduction_edge_in_hse06_ev": 0.38, "above_valence_edge_in_r2scan_ev": 4.47}, {"charges": "0/−1", "above_valence_edge_in_hse06_ev": 2.18, "below_conduction_edge_in_hse06_ev": 3.67, "above_valence_edge_in_r2scan_ev": 1.42}, {"charges": "+1/−1", "above_valence_edge_in_hse06_ev": 3.83, "below_conduction_edge_in_hse06_ev": 2.02, "above_valence_edge_in_r2scan_ev": 2.94}], "vertical_levels": [{"from_charge": "0", "to_charge": "−1", "above_valence_edge_in_hse06_ev": 4.86, "below_conduction_edge_in_hse06_ev": 0.99}], "u_by_charge_in_hse06_ev": {"0": -3.29}, "states_in_hse06": [{"charge": "+1", "unpaired_electrons": 0, "carriers": "on or beside the defect", "lowest_of_the_charges_tried_at_fermi_levels": "below 3.83 eV", "formation_energy_in_hse06_ev": -3.17, "formation_energy_in_r2scan_ev": -2.27, "correction_included_in_hse06_ev": 0.18, "bonds_of_the_added_H": "O at 1.00 Å", "unpaired_electrons_tried_in_either_method": [0], "starts": {"HSE06": 1, "r²SCAN": 26}, "largest_force_ev_per_angstrom": 0.017, "relaxed_positions_of_atoms_that_moved_over_0.15_angstrom": {"O29": [8.81, 7.37, 6.12], "O31": [2.35, 2.8, 10.85], "O36": [0.48, 4.42, 0.87], "O48": [8.53, 5.91, 8.31], "O56": [10.44, 6.88, 1.79], "Si103": [9.29, 6.55, 0.54], "H109": [-1.61, 7.4, 2.2]}}, {"charge": "0", "unpaired_electrons": 1, "carriers": "on or beside the defect", "formation_energy_in_hse06_ev": 2.31, "formation_energy_in_r2scan_ev": 2.19, "bonds_of_the_added_H": "none", "atoms_with_most_spin": [{"atom": "H109", "spin": 0.89}], "unpaired_electrons_tried_in_either_method": [1], "starts": {"HSE06": 1, "r²SCAN": 25}, "largest_force_ev_per_angstrom": 0.011, "relaxed_positions_of_atoms_that_moved_over_0.15_angstrom": {"H109": [0.12, 8.0, 3.67]}}, {"charge": "−1", "unpaired_electrons": 0, "lowest_of_the_charges_tried_at_fermi_levels": "above 3.83 eV", "formation_energy_in_hse06_ev": 4.49, "formation_energy_in_r2scan_ev": 3.61, "correction_included_in_hse06_ev": 0.12, "bonds_of_the_added_H": "Si at 1.49 Å", "unpaired_electrons_tried_in_either_method": [0], "starts": {"HSE06": 1, "r²SCAN": 19}, "largest_force_ev_per_angstrom": 0.011, "relaxed_positions_of_atoms_that_moved_over_0.15_angstrom": {"Hf9": [4.9, 0.44, 4.76], "Hf10": [8.3, 10.45, 5.98], "O23": [4.42, 2.25, 1.99], "O26": [1.09, 10.44, 5.0], "O30": [4.28, 7.01, 1.51], "O31": [2.49, 2.86, 10.48], "O34": [10.8, 6.88, 7.8], "O45": [0.62, 7.93, 9.52], "O49": [2.37, 1.04, 1.05], "O50": [6.48, 3.72, 2.68], "O54": [6.55, 1.11, 3.21], "O65": [2.08, 8.1, 0.29], "O66": [6.36, 0.07, 6.32], "O67": [0.86, 8.84, 6.99], "O68": [3.39, 0.33, 3.45], "O73": [2.95, 8.77, 3.96], "O74": [6.76, 1.4, 8.61], "O89": [0.98, 10.02, 2.45], "Si91": [3.05, 1.52, 2.46], "Si96": [6.0, 2.25, 2.18], "Si101": [0.67, 7.58, 7.95], "Si108": [1.42, 9.34, 3.84], "H109": [0.54, 8.16, 4.05]}}]}